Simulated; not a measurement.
{"step": "Ir(C2H4)* → Ir* + C2H4*", "face": "IrAl(110)", "about": "Part of a network of reactions for the thermal atomic layer deposition of IrAl on itself. The slab was cut from the crystal at rev-vdW-DF2's lattice (a = 3.006 Å), and is 6.5 Å thick, with its lowest 50% of atoms held and Al and Ir outermost. In rev-vdW-DF2 it had the lowest surface energy, by only 1 to 3%, of 8 endings of 5 low-index faces that aren't polar, each in its smallest cell, at chemical potentials midway between those of the film's equilibria with its two neighbouring solids. In rev-vdW-DF2's tests of this slab with Cl, CO and an adatom, a finer k-mesh than the energies' moved an energy of adsorption by up to 0.04 eV (2.2%), a wider cell (where the site was the same) by 0.02 eV (1.0%), and more held layers by 0.08 eV (4.1%), where the percentages are of those energies' mean size.", "method": "Plane-wave PAW DFT in our DFT code. rev-vdW-DF2 made the structures and vibrations, from starts that learned potentials proposed, and r²SCAN+rVV10, optB88-vdW and RPBE are single points on those structures. optB88-vdW is close kin to rev-vdW-DF2, so their agreement shows little, and RPBE has no dispersion, so it binds large fragments too weakly. A star marks what is adsorbed. Each fragment is alone in its cell on a clean face, where a film that grows is crowded and rough. Energies are electronic, with no zero-point energy unless they say so. The slab is Al32Ir32, with its lowest 32 atoms held, in a cell of 1.02 nm² by 25 Å, with a dipole correction. Its k-mesh is 2×2 shifted for structures and 3×3 for energies, which are extrapolated from a Gaussian smearing of 0.2 eV. Each energy had a search for lower electronic states. rev-vdW-DF2's also tested for a magnet, and the other methods have spin only where it found one. Wavenumbers are with the slab held still, so by the reduced mass the stretch of a bond to one of its atoms is too low, by up to about half where that atom is much the lighter. Reactants and products are each at their lowest found, and apart, from runs that aren't among those timed here. Atoms count as bonded within 1.22 times the sum of their covalent radii plus 0.1 Å, and hollows of different stacking aren't told apart.", "search": "The learned potential PET-MAD began 32 scans, and refined the lowest, which it also tried at 24 other places. Another learned potential climbed from 32 copies of the lowest tops. DFT tried 3 of the lowest paths, and a lower one may exist. Moves between sites and conformers are taken to be faster than the step. One calculator jumped between all these structures, which is the likely cause of any warning on its trajectory's energy.", "known_errors": ["Against 15 barriers of small molecules on Ru, Rh, Ir and NiAl, derived from measurements (three are those of functionals that match molecular beams, one of them RPBE), the mean absolute error was 0.41 eV (46% of the mean size) in rev-vdW-DF2, 0.50 (55%) in r²SCAN+rVV10, 0.35 (39%) in optB88-vdW and 0.16 (18%) in RPBE. On average rev-vdW-DF2 put the 7 from the gas 0.56 eV (77%) too low, the 5 splittings on the surface 0.29 eV (31%) too low and the 3 recombinations 0.28 eV (22%) too high. In rev-vdW-DF2, 29 differences between them of over 0.2 eV (0.87 on average) were 58% off, and 86% had the right sign. So rev-vdW-DF2 missed our pass mark (0.2 eV and 25%, with differences under 50% off and 85% right in sign). RPBE met it. Trends between faces are barely tested. No measured case had a halogen, a precursor or a large ligand, or was on Mo or a silicide.", "In all 26 whole reactions that were checked against tabulated enthalpies (of metal halides, carbonyls and RuO₄), all four methods put the way from the gaseous precursor to the film too far uphill, by a mean 1.6 to 1.9 eV a molecule (47% to 57% of the mean size). Their spread doesn't show this error, and how it's shared among the steps is unknown.", "A random 162 steps were searched again on PET-MAD alone, about three times as hard and from another seed. In rev-vdW-DF2 its top was over 0.1 eV lower (about 14% of a typical barrier) in 24, and that much higher in 11. Only 10 of the lower ones were converged saddles that lead to the products, and those were at most 0.5 eV lower.", "As a test of the program alone, VASP made r²SCAN+rVV10 single points on the same structures for 1099 steps of smaller fragments without spin. Its barriers differed from our DFT code's by a mean 0.004 eV (0.6% of their mean size), and by at most 0.03."], "outcome": "In DFT a rough band between a minimum of the reactants and one of the products showed no saddle above both, so the top is the highest minimum on it.", "top_above_the_reactants_eV": {"rev-vdW-DF2": 1.11, "r²SCAN+rVV10": 1.14, "optB88-vdW": 1.11, "RPBE": 1.48, "range": "0.37 eV, 31% of their mean size (0.03 eV without RPBE)"}, "reaction_energy_eV": {"rev-vdW-DF2": 0.43, "r²SCAN+rVV10": 0.42, "optB88-vdW": 0.43, "RPBE": 0.73, "range": "0.31 eV, 62% of their mean size (0.01 eV without RPBE)", "signs": "agree"}, "rates": {"about": "By transition-state theory, at kT/h over the highest in free energy of the top and the two sides, with no tunnelling, diffusion or count of equivalent paths. Where two fragments meet, a constant is per site, and is to be multiplied by both coverages. The adsorbate's atoms vibrate harmonically on a rigid slab, with imaginary modes and those under 50 cm⁻¹ raised to that, which understates the entropy of what is loosely bound.", "°C": [200, 300, 400], "forward": {"rev-vdW-DF2_zero_point_change_to_the_top_eV": -0.01, "rev-vdW-DF2_prefactor_over_the_top_at_300_°C_per_s": "7.0e+12", "log10_rate_constant_per_s": {"rev-vdW-DF2": [1.0, 3.1, 4.6], "r²SCAN+rVV10": [0.7, 2.9, 4.4], "optB88-vdW": [1.0, 3.2, 4.7], "RPBE": [-3.0, -0.1, 1.9], "range": [4.0, 3.3, 2.8], "range_without_RPBE": [0.3, 0.3, 0.3]}}, "backward": {"rev-vdW-DF2_zero_point_change_to_the_top_eV": -0.02, "rev-vdW-DF2_prefactor_over_the_top_at_300_°C_per_s": "1.7e+13", "log10_rate_constant_per_s": {"rev-vdW-DF2": [6.1, 7.4, 8.3], "r²SCAN+rVV10": [5.7, 7.1, 8.1], "optB88-vdW": [6.1, 7.4, 8.3], "RPBE": [5.3, 6.7, 7.8], "range": [0.8, 0.7, 0.5], "range_without_RPBE": [0.4, 0.3, 0.2]}}}, "in_rev-vdW-DF2": {"apart": {"Ir(C2H4)*": "Ir to 1 Al and 2 Ir", "Ir*": "Ir to 2 Al and 2 Ir", "C2H4*": "C to 1 Ir (×2)"}, "along_the_path": {"before": {"eV_against_the_top_on_the_structures_mesh": -1.17, "parting_Ir1–C5_Å": 2.11, "bonded": "Ir to 2 Al and 2 Ir"}, "top": {"eV_against_the_top_on_the_structures_mesh": 0.0, "parting_Ir1–C5_Å": 3.23, "bonded": "Ir to 2 Al and 2 Ir; C to 1 Ir (×2)"}, "after": {"eV_against_the_top_on_the_structures_mesh": 0.0, "parting_Ir1–C5_Å": 3.23, "bonded": "Ir to 2 Al and 2 Ir; C to 1 Ir (×2)"}}, "at_the_top": {"bonds_to_the_slab_Å": {"Ir1–Al(s)": [2.35, 2.35], "Ir1–Ir(s)": [2.54, 2.81], "C2–Ir(s)": [2.23], "C5–Ir(s)": [2.23]}, "own_bonds_Å": {"C2–H3": 1.09, "C2–H4": 1.1, "C2–C5": 1.42, "C5–H6": 1.09, "C5–H7": 1.1}, "bader_charge_e": -1.27, "bader_charges_e": {"Ir1": -1.13, "C2": -0.13, "H3": 0.05, "H4": 0.01, "C5": -0.13, "H6": 0.05, "H7": 0.01}, "work_function_eV": {"clean": 5.22, "with_it": 4.63}, "d_band_centre_of_the_bonded_atoms_when_clean_eV": -1.69, "largest_move_of_a_slab_atom_Å": 0.34, "wavenumbers_cm-1": "42i 89 115 128 133 152 325 435 725 789 849 977 991 1163 1166 1392 1445 2937 2940 3047 3069", "structure_Å": "Ir1 0.00 0.00 1.51; C2 -2.94 1.21 2.09; H3 -2.60 0.27 2.54; H4 -4.03 1.35 2.19; C5 -2.12 2.37 2.09; H6 -1.12 2.36 2.54; H7 -2.61 3.34 2.19; Al(s) 0.75 1.60 -0.05; Al(s) -1.25 -1.24 -0.04; Ir(s) -1.98 1.40 0.09; Ir(s) 1.53 -1.08 -0.21"}}, "notes": ["Another path has a saddle in rev-vdW-DF2, at +0.44 eV from this top."], "run_times": ["a search for a fragment's poses with the learned potential PET-MAD (71 atoms): 287 s on 16 vCPUs (AMD EPYC).", "a search for a step's saddles with the learned potential PET-MAD (71 atoms): 1,905 s on 16 vCPUs (Intel Xeon).", "rev-vdW-DF2 search for a saddle and its ends in our DFT code, with the learned potential PET-MAD choosing the steps, 2 runs (71 atoms): 509 to 1,006 s each on 16 vCPUs (AMD EPYC, Intel Xeon).", "rev-vdW-DF2 relaxation of a slab in our DFT code (64 atoms): 18 s on 16 vCPUs (AMD EPYC).", "rev-vdW-DF2 single point on a slab in our DFT code, with a search for lower electronic states, 3 runs (64 to 71 atoms): 13 to 204 s each on 16 vCPUs (AMD EPYC).", "r²SCAN+rVV10 single point on a slab in our DFT code, with a search for lower electronic states, 2 runs (64 to 71 atoms): 79 to 154 s each on 16 vCPUs (AMD EPYC, Intel Xeon).", "optB88-vdW single point on a slab in our DFT code, with a search for lower electronic states, 2 runs (64 to 71 atoms): 30 to 77 s each on 16 vCPUs (AMD EPYC).", "RPBE single point on a slab in our DFT code, with a search for lower electronic states, 2 runs (64 to 71 atoms): 19 to 28 s each on 16 vCPUs (AMD EPYC).", "searches for saddles and their ends with a learned potential, and not DFT (71 atoms): 8 s on one shared H100.", "rev-vdW-DF2 force constants of an adsorbate by finite differences in our DFT code, 2 runs (71 atoms): 213 to 753 s each on 16 vCPUs (AMD EPYC, Intel Xeon)."]}